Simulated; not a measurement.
{"step": "NCCN* → 2 CN*", "face": "Ru(0001)", "about": "Part of a survey of atoms and small clusters of C, B, Si and P, some with N or O, which a precursor or co-reactant might leave in the thermal atomic layer deposition of Ru on itself. The slab was cut from the crystal at rev-vdW-DF2's lattice (a = 2.711, c = 4.276 Å), and is 6.4 Å thick, with its lowest 50% of atoms held. In rev-vdW-DF2's tests of this slab with Cl, CO and an adatom, a finer k-mesh than the energies' moved an energy of adsorption by up to 0.01 eV (0.5%), a wider cell (where the site was the same) by 0.01 eV (0.6%), and more held layers by 0.07 eV (3.3%), where the percentages are of those energies' mean size.", "method": "Plane-wave PAW DFT in our DFT code. rev-vdW-DF2 made the structures and vibrations, from starts that learned potentials proposed, and r²SCAN+rVV10, optB88-vdW and RPBE are single points on those structures. optB88-vdW is close kin to rev-vdW-DF2, so their agreement shows little, and RPBE has no dispersion, so it binds large fragments too weakly. A star marks what is adsorbed. Each fragment is alone in its cell on a clean face, where a film that grows is crowded and rough. Energies are electronic, with no zero-point energy unless they say so. The slab is Ru64, with its lowest 32 atoms held, in a cell of 1.02 nm² by 22.5 Å, with a dipole correction. Its k-mesh is 2×2 shifted for structures and 3×3 shifted for energies, which are extrapolated from a Gaussian smearing of 0.2 eV. Each energy had a search for lower electronic states. rev-vdW-DF2's also tested for a magnet, and the other methods have spin only where it found one. Wavenumbers are with the slab held still, so by the reduced mass the stretch of a bond to one of its atoms is too low, by up to about half where that atom is much the lighter. Reactants and products are each at their lowest found, and apart, from runs that aren't among those timed here. Atoms count as bonded within 1.22 times the sum of their covalent radii plus 0.1 Å, and hollows of different stacking aren't told apart.", "search": "The learned potential PET-MAD began 18 scans and 40 guesses with the bonds half made, and refined the lowest, which it also tried at 24 other places. Another learned potential climbed from 32 copies of the lowest tops. DFT tried 4 of the lowest paths, and a lower one may exist. Moves between sites and conformers are taken to be faster than the step. One calculator jumped between all these structures, which is the likely cause of any warning on its trajectory's energy.", "known_errors": ["Against 15 barriers of small molecules on Ru, Rh, Ir and NiAl, derived from measurements (three are those of functionals that match molecular beams, one of them RPBE), the mean absolute error was 0.41 eV (46% of the mean size) in rev-vdW-DF2, 0.50 (55%) in r²SCAN+rVV10, 0.35 (39%) in optB88-vdW and 0.16 (18%) in RPBE. On average rev-vdW-DF2 put the 7 from the gas 0.56 eV (77%) too low, the 5 splittings on the surface 0.29 eV (31%) too low and the 3 recombinations 0.28 eV (22%) too high. In rev-vdW-DF2, 29 differences between them of over 0.2 eV (0.87 on average) were 58% off, and 86% had the right sign. So rev-vdW-DF2 missed our pass mark (0.2 eV and 25%, with differences under 50% off and 85% right in sign). RPBE met it. Trends between faces are barely tested. No measured case had a halogen, a precursor or a large ligand, or was on Mo or a silicide.", "No measured case had B, Si, P, a bare cluster or a C–C scission, and the error in an energy of formation grows with each atom.", "A random 162 steps were searched again on PET-MAD alone, about three times as hard and from another seed. In rev-vdW-DF2 its top was over 0.1 eV lower (about 14% of a typical barrier) in 24, and that much higher in 11. Only 10 of the lower ones were converged saddles that lead to the products, and those were at most 0.5 eV lower.", "As a test of the program alone, VASP made r²SCAN+rVV10 single points on the same structures for 1099 steps of smaller fragments without spin. Its barriers differed from our DFT code's by a mean 0.004 eV (0.6% of their mean size), and by at most 0.03."], "outcome": "The top is a saddle that was converged on DFT's forces, with a negative curvature along its mode. DFT relaxations from its two sides gave the structures before and after it. Those could stop at 0.05 eV/Å, so either may be a shelf and no true minimum.", "top_above_the_reactants_eV": {"rev-vdW-DF2": 0.45, "r²SCAN+rVV10": 0.31, "optB88-vdW": 0.54, "RPBE": 0.8, "range": "0.49 eV, 93% of their mean size (0.23 eV without RPBE)"}, "reaction_energy_eV": {"rev-vdW-DF2": -1.17, "r²SCAN+rVV10": -1.44, "optB88-vdW": -1.12, "RPBE": -0.93, "range": "0.51 eV, 44% of their mean size (0.32 eV without RPBE)", "signs": "agree"}, "rates": {"about": "By transition-state theory, at kT/h over the highest in free energy of the top and the two sides, with no tunnelling, diffusion or count of equivalent paths. Where two fragments meet, a constant is per site, and is to be multiplied by both coverages. The adsorbate's atoms vibrate harmonically on a rigid slab, with imaginary modes and those under 50 cm⁻¹ raised to that, which understates the entropy of what is loosely bound.", "°C": [200, 300, 400], "forward": {"rev-vdW-DF2_zero_point_change_to_the_top_eV": -0.08, "rev-vdW-DF2_prefactor_over_the_top_at_300_°C_per_s": "2.2e+12", "log10_rate_constant_per_s": {"rev-vdW-DF2": [8.3, 9.1, 9.6], "r²SCAN+rVV10": [9.8, 10.3, 10.7], "optB88-vdW": [7.4, 8.3, 9.0], "RPBE": [4.6, 6.0, 7.0], "range": [5.2, 4.3, 3.7], "range_without_RPBE": [2.4, 2.0, 1.7]}}, "backward": {"rev-vdW-DF2_zero_point_change_to_the_top_eV": -0.03, "rev-vdW-DF2_prefactor_over_the_top_at_300_°C_per_s": "4.9e+12", "log10_rate_constant_per_s": {"rev-vdW-DF2": [-4.4, -1.4, 0.7], "r²SCAN+rVV10": [-5.7, -2.5, -0.2], "optB88-vdW": [-4.7, -1.6, 0.5], "RPBE": [-5.5, -2.3, -0.1], "range": [1.3, 1.1, 0.9], "range_without_RPBE": [1.3, 1.1, 0.9]}}}, "in_rev-vdW-DF2": {"apart": {"NCCN*": "C to 3 Ru; N to 3 Ru", "CN*": "C to 3 Ru; N to 2 Ru"}, "along_the_path": {"before": {"eV_against_the_top_on_the_structures_mesh": -0.45, "parting_C2–C3_Å": 1.44, "bonded": "N to 3 Ru; C to 2 Ru (×2); N to 2 Ru"}, "top": {"eV_against_the_top_on_the_structures_mesh": 0.0, "parting_C2–C3_Å": 1.94, "bonded": "N to 3 Ru; C to 2 Ru; C to 3 Ru; N to 2 Ru"}, "after": {"eV_against_the_top_on_the_structures_mesh": -1.3, "parting_C2–C3_Å": 2.99, "bonded": "N to 2 Ru (×2); C to 3 Ru (×2)"}}, "at_the_top": {"bonds_to_the_slab_Å": {"N1–Ru(s)": [2.01, 2.23, 2.26], "C2–Ru(s)": [2.23, 2.37], "C3–Ru(s)": [1.99, 2.24, 2.27], "N4–Ru(s)": [2.25, 2.32]}, "own_bonds_Å": {"N1–C2": 1.26, "C3–N4": 1.26}, "bader_charge_e": -1.36, "bader_charges_e": {"N1": -1.23, "C2": 0.54, "C3": 0.41, "N4": -1.08}, "work_function_eV": {"clean": 5.3, "with_it": 5.51}, "d_band_centre_of_the_bonded_atoms_when_clean_eV": -1.46, "largest_move_of_a_slab_atom_Å": 0.13, "wavenumbers_cm-1": "368i 180 185 228 255 277 311 340 382 469 1448 1535", "structure_Å": "N1 0.00 0.00 1.50; C2 -0.97 0.70 1.90; C3 -2.76 0.07 1.49; N4 -3.85 0.60 1.83; Ru(s) -1.58 -0.74 0.11; Ru(s) -0.22 1.73 0.07; Ru(s) 1.19 -0.71 0.05; Ru(s) -4.34 -0.68 0.04; Ru(s) -2.98 1.74 0.01"}}, "run_times": ["a search for a fragment's poses with the learned potential PET-MAD (68 atoms): 353 s on 16 vCPUs (AMD EPYC).", "a search for a step's saddles with the learned potential PET-MAD (68 atoms): 398 s on 16 vCPUs (AMD EPYC).", "rev-vdW-DF2 search for a saddle and its ends in our DFT code, with the learned potential PET-MAD choosing the steps, 2 runs (68 atoms): 451 to 1,538 s each on 16 vCPUs (Intel Xeon).", "rev-vdW-DF2 relaxation of a slab in our DFT code (64 atoms): 29 s on 16 vCPUs (AMD EPYC).", "rev-vdW-DF2 single point on a slab in our DFT code, with a search for lower electronic states, 3 runs (64 to 68 atoms): 16 to 341 s each on 16 vCPUs (AMD EPYC).", "r²SCAN+rVV10 single point on a slab in our DFT code, with a search for lower electronic states, 2 runs (64 to 68 atoms): 121 to 130 s each on 16 vCPUs (AMD EPYC).", "optB88-vdW single point on a slab in our DFT code, with a search for lower electronic states, 2 runs (64 to 68 atoms): 32 to 58 s each on 16 vCPUs (AMD EPYC, Intel Xeon).", "RPBE single point on a slab in our DFT code, with a search for lower electronic states, 2 runs (64 to 68 atoms): 24 to 41 s each on 16 vCPUs (AMD EPYC).", "searches for saddles and their ends with a learned potential, and not DFT (68 atoms): 14 s on one shared H100.", "rev-vdW-DF2 force constants of an adsorbate by finite differences in our DFT code (68 atoms): 338 s on 16 vCPUs (AMD EPYC)."]}